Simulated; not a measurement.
{"formula": "MnMoO4", "space_group": "Cmcm", "property": "orbital make-up of the electronic states", "method": {"name": "r²SCAN+U (U = 1.7 eV on Mn and 2.7 eV on Mo), with Löwdin's projections of the states", "program": "our DFT code", "known_error": "In our tests on eleven compounds of Cr to Ni, VASP's U, which acts on other orbitals than our DFT code's, gave the d states 1 to 9 points more of the valence edge, in one made the lowest empty state another band's, and moved the d states' centre up by up to 0.4 eV and the anion's p down by up to 0.6 in the five where those were compared, while another choice of orbitals often changes a share by 10 to 60% of itself."}, "notes": ["Our DFT code projects the states on free atoms' orbitals, made orthogonal by Löwdin's method, and our own script averages over energy, so counts and shares are approximate.", "A shell's centre is the mean energy of the middle 80% of its filled states, over all its element's atoms, and its marks are the means around their 10% and 90% points. Its count includes its share of the bonds, so a formally empty shell has one too.", "What a shell has below the lowest energy that is counted, as in the 2s bands of N, O and F, is left out, so its count can be short.", "Energies are from the valence-band top, and states are counted down to −12 eV. A shell may have gaps between its marks, so its centre is a mean and needn't be a level. Weight in a distant band can pull a mark far out, and the centre too.", "The U lowers the filled states of the shell that it acts on and raises the empty ones, so these figures depend on its size.", "The shares of the highest filled and the lowest empty state are means over any states that are degenerate with them. Those within 0.3 eV can differ, since a flatter band nearby can outweigh that state.", "The rest of the states lies in shells that aren't named, such as most elements' outer s, or in no orbital, as between the atoms. Most metals' empty p shells aren't projected on, so their neighbours' counts and shares take in part of that weight.", "The remaining notes are on the crystal's structure and ground state.", "In our tests on oxides of divalent Mn or Ni, the gap in r²SCAN with a U was mostly too narrow, by up to 1.8 eV.", "r²SCAN+U can choose the wrong magnetic order, or give one to a crystal that really has none."], "values": {"filled_shells": {"Mn 3d": {"electrons_per_atom": 5.1, "centre_eV": -2.25, "lower_mark_eV": -4.9, "upper_mark_eV": -0.3}, "Mo 4d": {"electrons_per_atom": 3.4, "centre_eV": -5.08, "lower_mark_eV": -6.0, "upper_mark_eV": -3.0}, "O 2p": {"electrons_per_atom": 4.8, "centre_eV": -3.6, "lower_mark_eV": -5.7, "upper_mark_eV": -1.7}}, "shares_within_0.3_eV_of_the_valence_band_top_percent": {"Mn 3d": 54, "O 2p": 35, "Mo 4d": 5, "the rest": 5}, "shares_within_0.3_eV_of_the_conduction_band_bottom_percent": {"Mo 4d": 55, "O 2p": 32, "Mn 3d": 5, "the rest": 8}, "shares_of_the_highest_filled_state_percent": {"Mn 3d": 53, "O 2p": 41, "Mo 4d": 2, "the rest": 4}, "shares_of_the_lowest_empty_state_percent": {"Mo 4d": 57, "O 2p": 29, "Mn 3d": 3, "the rest": 11}}, "structure": {"cell": {"a": 5.853, "b": 8.766, "c": 6.599}, "sites": [["Mn", "4a", 0, 0, 0], ["Mo", "4c", 0, 0.3559, 0.25], ["O", "8f", 0, 0.2392, 0.0362], ["O", "8g", 0.2466, 0.9733, 0.25]], "relaxed_in": "r²SCAN+U (U = 1.7 eV on Mn and 2.7 eV on Mo)", "starting_structure": "a calculated one from the Open Quantum Materials Database"}, "ground_state": {"method": "r²SCAN+U", "program": "our DFT code", "energy_above_hull_meV_per_atom": 20, "magnetic_order": "antiferromagnetic"}, "notes_on_the_results": {"notes": ["The remaining notes are on the crystal's structure and ground state.", "The crystal lies 20 meV per atom above another structure of this formula, one from the Materials Project in space group P2/c."]}, "run_times": {"this_property": ["Our DFT code, r²SCAN+U single point with density of states (24 atoms, 60 k-points, 630-point k-mesh for the density of states, spin-polarised): 78 s on 16 vCPUs (AMD EPYC)."]}}